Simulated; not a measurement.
{"formula": "Mg6Bi2N", "space_group": "Fm-3m", "property": "relaxed structure and formation energy", "method": {"name": "r²SCAN", "program": "dft", "known_error": "On compounds other than oxides and halides in our tests, it missed measured formation enthalpies by 0.06 eV per atom and volumes by 1.6% on average. Its competing phases and elements may have used any of our builds. Put on one zero, their energies agreed within 0.13 meV per atom in nine of ten, but about one magnetic run in fifty ended in another state."}, "notes": ["A learned potential took the relaxation's first steps, and DFT finished it. No distortion of lower symmetry was looked for, except any that an order of spins or orbitals brings, so the crystal may be unstable against one.", "The hull is built from a list of measured and predicted phases of these elements, in the same method. Most of those were relaxed by a learned potential and then loosely by DFT, which in a few left the potential's cell as it was.", "Without spin–orbit coupling, which lowers free atoms of Tl, Pb, Bi and Po, the cohesive energy is too high.", "The states at the Fermi level are averaged over about 0.1 eV.", "The formation energy is relative to hcp Mg, rhombohedral Bi and N₂ molecules.", "Our list of phases has no other structure of this formula, so none was compared."], "structure": {"cell": {"a": 9.031}, "sites": [["Mg", "24e", 0.2422, 0, 0], ["Bi", "8c", 0.25, 0.25, 0.25], ["N", "4a", 0, 0, 0]], "relaxed_in": "r²SCAN", "before_relaxation": {"source": "a calculated one from the Alexandria database", "space_group": "Fm-3m", "cell": {"a": 9.113}, "sites": [["Mg", "24e", 0.2425, 0, 0], ["Bi", "8c", 0.25, 0.25, 0.25], ["N", "4a", 0, 0, 0]]}}, "values": {"formation_energy_eV_per_atom": -0.361, "energy_above_hull_meV_per_atom": 82, "cohesive_energy_eV_per_atom": 2.54, "band_gap_eV": 0.0, "states_at_fermi_level_per_eV_per_atom": 0.26, "unenhanced_sommerfeld_coefficient_mJ_per_K2_per_mol_of_atoms": 0.61, "density_g_per_cm3": 5.21, "volume_Å3_per_atom": 20.46, "magnetic_order": "none", "formation_energy_with_spin_orbit_eV_per_atom": -0.339, "band_gap_with_spin_orbit_eV": 0.0, "states_at_fermi_level_with_spin_orbit_per_eV_per_atom": 0.29, "dimensions_of_bonding": 3, "is_polar": false, "nearest_neighbours_Å": {"Mg–N": 2.19, "Mg–Bi": 3.19}, "neighbours": {"Mg": "1 N at 2.19 Å, 4 Mg at 3.09 Å and 4 Bi at 3.19 Å", "Bi": "12 Mg at 3.19 Å [cuboctahedron]", "N": "6 Mg at 2.19 Å [NMg₆ octahedron]"}, "lowest_mixture_of_other_formulas": [{"formula": "Mg3BiN", "space_group": "Pm-3m", "share_of_atoms": 0.556, "formation_energy_eV_per_atom": -0.635, "structure_is_by_analogy": true}, {"formula": "Mg3Bi2", "space_group": "Ia-3", "share_of_atoms": 0.278, "formation_energy_eV_per_atom": -0.324, "structure_is_from": "the Materials Project"}, {"formula": "Mg", "share_of_atoms": 0.167}], "energy_above_that_mixture_meV_per_atom": 82}, "notes_on_the_results": {"notes": ["The values with spin–orbit coupling rest on a further run, with no atom moved. All the others leave it out. In our tests on four compounds of Pb, formation energies lay 0.12 eV per atom below measured enthalpies on average without the coupling, and 0.03 below with it. The coupling's change in the states at the Fermi level is only rough, above all near a band's edge, since its tetrahedra aren't corrected for the bands' curvature.", "No moments survive from a start with parallel spins."]}, "run_times": {"relaxation_and_ground_state": ["The learned potential PET-MAD, first guess at the structure, which DFT may not use (9 atoms): 18 s on 4 vCPUs (AMD EPYC).", "r²SCAN single point, 4 runs (9 atoms): from 5 s (6×6×6 k-mesh, light settings) to 16 s (4×4×4 k-mesh, spin-polarised) on 4 vCPUs (Intel Xeon), summing to 43 s.", "r²SCAN relaxation (9 atoms, 6×6×6 k-mesh, 4 steps): 9 s on 4 vCPUs (Intel Xeon).", "r²SCAN single point with band energies (9 atoms, 6×6×6 k-mesh, bands at 68 k-points): 14 s on 4 vCPUs (Intel Xeon).", "r²SCAN single point with density of states (9 atoms, 5×5×5 k-mesh, 10×10×10 k-mesh for the density of states): 10 s on 4 vCPUs (Intel Xeon).", "r²SCAN+SOC single point with density of states (9 atoms, 5×5×5 k-mesh, 10×10×10 k-mesh for the density of states): 9 s on 16 vCPUs (Intel Xeon).", "Together these used 8.7 vCPU-minutes."]}}